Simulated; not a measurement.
{"formula": "MgInAlS4", "space_group": "I-4", "property": "orbital make-up of the electronic states", "method": {"name": "r²SCAN, with Löwdin's projections of the states", "program": "our DFT code", "known_error": "In our tests on 61 crystals, our DFT code and VASP agreed within 0.05 eV on a centre and 1 point on a share nine times in ten, but another choice of orbitals often changes a share by 10 to 60% of itself, and typically moves a centre by 0.1 eV, or by 0.3 for an early metal's d and 0.7 for a metal's p."}, "notes": ["Our DFT code projects the states on free atoms' orbitals, made orthogonal by Löwdin's method, and our own script averages over energy, so counts and shares are approximate.", "A shell's centre is the mean energy of the middle 80% of its filled states, over all its element's atoms, and its marks are the means around their 10% and 90% points. Its count includes its share of the bonds, so a formally empty shell has one too.", "Energies are from the valence-band top, and states are counted down to −17 eV. A shell may have gaps between its marks, so its centre is a mean and needn't be a level. Weight in a distant band can pull a mark far out, and the centre too.", "The shares of the highest filled and the lowest empty state are means over any states that are degenerate with them. Those within 0.3 eV can differ, since a flatter band nearby can outweigh that state.", "These states are calculated without spin–orbit coupling, which would split In 5p.", "The remaining notes are on the crystal's structure and ground state.", "The gap in r²SCAN is typically 20 to 30% too narrow, by our tests."], "caution": "Some of these results are doubtful; see the notes after them.", "values": {"filled_shells": {"In 5s": {"electrons_per_atom": 0.9, "centre_eV": -5.78, "lower_mark_eV": -12.2, "upper_mark_eV": -3.4}, "In 5p": {"electrons_per_atom": 1.5, "centre_eV": null, "lower_mark_eV": null, "upper_mark_eV": -1.2}, "Al 3p": {"electrons_per_atom": 1.6, "centre_eV": null, "lower_mark_eV": null, "upper_mark_eV": -1.5}, "S 3p": {"electrons_per_atom": 4.9, "centre_eV": -1.72, "lower_mark_eV": -4.1, "upper_mark_eV": -0.3}}, "shares_within_0.3_eV_of_the_valence_band_top_percent": {"S 3p": 96, "In 5p": 1, "the rest": 3}, "shares_within_0.3_eV_of_the_conduction_band_bottom_percent": {"In 5s": 34, "S 3p": 24, "In 5p": 1, "the rest": 40}, "shares_of_the_highest_filled_state_percent": {"S 3p": 96, "In 5p": 1, "the rest": 3}, "shares_of_the_lowest_empty_state_percent": {"In 5s": 34, "S 3p": 20, "the rest": 46}}, "structure": {"cell": {"a": 5.716, "c": 10.312}, "sites": [["Mg", "2a", 0, 0, 0], ["In", "2b", 0, 0, 0.5], ["Al", "2c", 0, 0.5, 0.25], ["S", "8g", 0.2371, 0.2599, 0.1368]], "relaxed_in": "r²SCAN", "starting_structure": "a calculated one, made by putting other elements into a structure from the Materials Project or the Crystallography Open Database and relaxing it with the learned potential PET-OMat"}, "ground_state": {"method": "r²SCAN", "program": "our DFT code", "energy_above_hull_meV_per_atom": 15, "magnetic_order": "none"}, "notes_on_the_results": {"notes": ["Part of In 5p lies far down, among the s bands, which pull its lower mark down to −11.8 eV, and can pull its centre too, which comes out at −4.98 eV, so neither is given as a value.", "Part of Al 3p lies far down, among the s bands, which pull its lower mark down to −11.8 eV, and can pull its centre too, which comes out at −5.84 eV, so neither is given as a value.", "The rest of the states lies in shells that aren't named, such as most elements' outer s, or in no orbital, as between the atoms. At the conduction-band bottom it is so large that the named shells are a poor description. Most metals' empty p shells aren't projected on, so their neighbours' counts and shares take in part of that weight."]}, "run_times": {"this_property": ["Our DFT code, r²SCAN single point with density of states (7 atoms, 5×5×5 k-mesh, 11×11×11 k-mesh for the density of states): 13 s on 16 vCPUs (AMD EPYC)."]}}